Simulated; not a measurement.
{"formula": "Na2AgCuCl5", "space_group": "Cmc2_1", "property": "orbital make-up of the electronic states", "method": {"name": "r²SCAN+U (U = 3 eV on Cu), with Löwdin's projections of the states", "program": "our DFT code", "known_error": "In our tests on eleven compounds of Cr to Ni, VASP's U, which acts on other orbitals than our DFT code's, gave the d states 1 to 9 points more of the valence edge, in one made the lowest empty state another band's, and moved the d states' centre up by up to 0.4 eV and the anion's p down by up to 0.6 in the five where those were compared, while another choice of orbitals often changes a share by 10 to 60% of itself."}, "notes": ["Our DFT code projects the states on free atoms' orbitals, made orthogonal by Löwdin's method, and our own script averages over energy, so counts and shares are approximate.", "A shell's centre is the mean energy of the middle 80% of its filled states, over all its element's atoms, and its marks are the means around their 10% and 90% points. Its count includes its share of the bonds, so a formally empty shell has one too.", "Energies are from the Fermi level, and states are counted down to −12 eV, or −17 for Cl 3p. A shell may have gaps between its marks, so its centre is a mean and needn't be a level. Weight in a distant band can pull a mark far out, and the centre too.", "The U lowers the filled states of the shell that it acts on and raises the empty ones, so these figures depend on its size.", "Densities of states are of both spins, and are converged to about 5%, except beside narrow peaks and in dips. Those at the Fermi level are averaged over about 0.1 eV, so beside a steep edge they take in its tail.", "The rest of the states lies in shells that aren't named, such as most elements' outer s, or in no orbital, as between the atoms. Most metals' empty p shells aren't projected on, so their neighbours' counts and shares take in part of that weight.", "The remaining notes are on the crystal's structure and ground state.", "r²SCAN+U can choose the wrong magnetic order, or give one to a crystal that really has none."], "caution": "The crystal's structure or ground state is in some doubt; see the notes after the results.", "structure": {"cell": {"a": 3.847, "b": 17.951, "c": 12.105}, "sites": [["Na", "4a", 0, 0.0776, 0], ["Na", "4a", 0, 0.1255, 0.3057], ["Ag", "4a", 0, 0.2165, 0.5857], ["Cu", "4a", 0, 0.4247, 0.2284], ["Cl", "4a", 0, 0.0488, 0.6324], ["Cl", "4a", 0, 0.2916, 0.9435], ["Cl", "4a", 0, 0.2998, 0.2357], ["Cl", "4a", 0, 0.3658, 0.6341], ["Cl", "4a", 0, 0.5017, 0.3747]], "relaxed_in": "r²SCAN+U (U = 3 eV on Cu)", "starting_structure": "a calculated one from the Alexandria database"}, "values": {"filled_shells": {"Ag 4d": {"electrons_per_atom": 9.8, "centre_eV": -2.45, "lower_mark_eV": -4.0, "upper_mark_eV": -0.7}, "Cu 3d": {"electrons_per_atom": 9.5, "centre_eV": -3.04, "lower_mark_eV": -4.6, "upper_mark_eV": -1.2}, "Cl 3p": {"electrons_per_atom": 5.6, "centre_eV": -2.7, "lower_mark_eV": -4.5, "upper_mark_eV": -1.0}}, "states_at_the_fermi_level_per_eV_per_atom": 0.38, "mean_states_per_eV_per_atom_in_ranges_from_the_fermi_level": {"−1.5 to 0 eV": 0.68, "−0.3 to 0 eV": 0.24, "0 to 0.3 eV": 0.37, "0 to 1.5 eV": 0.074}, "shares_at_the_fermi_level_percent": {"Cl 3p": 44, "Cu 3d": 36, "Ag 4d": 18, "the rest": 2}, "states_at_the_fermi_level_per_eV_per_atom_of_its_element": {"Ag 4d": 0.61, "Cu 3d": 1.21, "Cl 3p": 0.3}}, "ground_state": {"method": "r²SCAN+U", "program": "our DFT code", "energy_above_hull_meV_per_atom": 77, "magnetic_order": "ferromagnetic", "kind_of_order_is_decided_in_this_method": false}, "notes_on_the_results": {"notes": ["Within 1.5 eV of the Fermi level the density of states, per eV and atom and averaged over about 0.1 eV, is highest (1.33) at −1.40 eV. Within 1.5 eV of the Fermi level it is lowest (0.000) at the upper end of that range.", "The remaining notes are on the crystal's structure and ground state.", "Started from a learned potential's guess instead, DFT relaxes the crystal into another form, with space group Cmc2_1 and 22.03 Å³ per atom, which is 29 meV per atom lower, and which the energy above the hull doesn't count.", "The magnetic order is undecided, since the lowest states are too close to rank with confidence.", "The electrons with a U may settle in several states, and this is the lowest that a search found in this cell.", "The crystal comes out as a metal with its U, which suits insulators: a U favours moments, and an order of charges or orbitals that would open a gap can be missed."]}, "run_times": {"this_property": ["Our DFT code, r²SCAN+U single point with density of states (18 atoms, 300 k-points, 1,944-point k-mesh for the density of states, spin-polarised): 9.9 min on 16 vCPUs (Intel Xeon)."]}}